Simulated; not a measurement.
{"formula": "LiRhH3", "space_group": "Pm-3m", "property": "Bader charges", "method": {"name": "r²SCAN, with Bader's analysis of the density", "program": "our DFT code", "known_error": "In our tests on over 100 crystals, our DFT code's and VASP's mean charges of an element differed by 0.01 e in the median, and by about 0.3 e at most, in perchlorates, where our DFT code's match a calculation with all the electrons."}, "notes": ["A Bader charge is not an oxidation state: in a salt it's usually smaller, and in an alloy it also counts how the atoms share the space.", "Our own script averages the atoms' charges, and gives any maximum of the density on a bond between two like atoms of a non-metal or metalloid to those atoms.", "Electrons between the atoms, as in an electride, count as an atom's unless the density has a maximum there."], "structure": {"cell": {"a": 3.399}, "sites": [["Li", "1a", 0, 0, 0], ["Rh", "1b", 0.5, 0.5, 0.5], ["H", "3c", 0, 0.5, 0.5]], "relaxed_in": "r²SCAN", "starting_structure": "a calculated one, made by putting other elements into a structure from the Materials Project or the Crystallography Open Database and relaxing it with the learned potential PET-OMat"}, "values": {"mean_charges_e": {"Li": 0.9, "Rh": -0.03, "H": -0.29}, "mean_basin_volumes_Å3": {"Li": 3.6, "Rh": 18.8, "H": 5.6}}, "ground_state": {"method": "r²SCAN", "program": "our DFT code", "energy_above_hull_meV_per_atom": 0, "magnetic_order": "none"}, "run_times": {"this_property": ["Our DFT code, r²SCAN single point with Bader charges (5 atoms, 2,000 k-points): 4 s on 4 vCPUs (Intel Xeon)."]}}